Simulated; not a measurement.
{"formula": "LaMnCoGe2", "space_group": "I-4m2", "property": "magnetic ground state among collinear orders", "method": {"name": "r²SCAN", "program": "dft", "known_error": "On metals of V to Ni other than oxides and halides in our tests, it told rightly whether a magnet has a net moment or is an antiferromagnet in 82 of 96, made strong magnets' net moments 14% too large on average, and gave moments to 13 of 22 that have no magnetic order. Its competing phases and elements may have used any of our builds. Put on one zero, their energies agreed within 0.13 meV per atom in nine of ten, but about one magnetic run in fifty ended in another state."}, "notes": ["The moments are spins alone, and a site's is that within a sphere whose radius is about 0.4 of its atom's shortest bond.", "r²SCAN puts the magnetic metals Cr, Fe and Co too low in energy beside many of their compounds, so one that has been made can seem unstable, most of all where that element is among its competing phases.", "Plain r²SCAN's moments in the antiferromagnetic metals that we tested were about right where the measured ones are large, but 1 to 2 μB too high where those are about 2 μB or less. Plain r²SCAN also gives moments, small or large, to many metals that have no magnetic order."], "caution": "Some of these results are doubtful; see the notes after them.", "values": {"magnetic_order": "antiferromagnetic", "kind_of_order_is_decided_in_this_method": true, "net_moment_μB_per_formula_unit": 0.0, "site_moments_μB": {"Mn": [3.54, -3.54], "Co": [1.47, -1.47], "Ge": [0.07, -0.07]}, "list_of_orders": [{"order": "the ground state's order (spins opposed in all of the Co–Mn pairs at 2.96 Å, none of the Mn–Mn pairs at 4.19 Å and none of the Co–Mn pairs at 5.27 Å)", "energy_meV_per_magnetic_atom": -26}, {"order": "Co opposed to Mn (spins opposed in all of the Co–Mn pairs at 2.96 Å, none of the Mn–Mn pairs at 4.19 Å and all of the Co–Mn pairs at 5.27 Å)", "energy_meV_per_magnetic_atom": 0}, {"order": "spins opposed in half of the Co–Mn pairs at 2.96 Å, all of the Mn–Mn pairs at 4.19 Å and none of the Co–Mn pairs at 5.27 Å", "energy_meV_per_magnetic_atom": 35}]}, "structure": {"cell": {"a": 4.168, "c": 10.612}, "sites": [["La", "2a", 0, 0, 0], ["Mn", "2c", 0, 0.5, 0.25], ["Co", "2d", 0, 0.5, 0.75], ["Ge", "4e", 0, 0, 0.3745]], "relaxed_in": "r²SCAN", "starting_structure": "a calculated one from the Open Quantum Materials Database"}, "ground_state": {"method": "r²SCAN", "program": "dft", "energy_above_hull_meV_per_atom": 15}, "notes_on_the_results": {"notes": ["By their coarse meshes of k-points, the list's energies can be several meV off.", "Spins are opposed in all of the Co–Mn pairs at 2.95 Å and in none of the Co–Co pairs at 4.17 Å. The spins form alternating (100) layers, 2.1 Å apart.", "This is the lowest state found from nine collinear starts. The list's distances and energies, per Mn or Co atom, are from rougher runs with fewer k-points, on the structure relaxed from parallel spins. With the two compared states relaxed and with the full k-points, this state lies 26 meV per Mn or Co atom below the state that parallel spins led to. Some spins of a parallel start turned over by themselves, so there is no relaxed parallel state to compare with. The list leaves out further states, from +39 up."]}}